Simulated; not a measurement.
{"formula": "LuRhGe", "space_group": "Pnma", "property": "Bader charges", "method": {"name": "r²SCAN, with Bader's analysis of the density", "program": "our DFT code", "known_error": "In our tests on over 100 crystals, our DFT code's and VASP's mean charges of an element differed by 0.01 e in the median, and by about 0.3 e at most, in perchlorates, where our DFT code's match a calculation with all the electrons."}, "notes": ["A Bader charge is not an oxidation state: in a salt it's usually smaller, and in an alloy it also counts how the atoms share the space.", "Our own script averages the atoms' charges, and gives any maximum of the density on a bond between two like atoms of a non-metal or metalloid to those atoms.", "Electrons between the atoms, as in an electride, count as an atom's unless the density has a maximum there."], "values": {"mean_charges_e": {"Lu": 1.65, "Rh": -1.1, "Ge": -0.55}, "mean_basin_volumes_Å3": {"Lu": 14.3, "Rh": 20.7, "Ge": 18.3}}, "structure": {"cell": {"a": 6.747, "b": 4.219, "c": 7.498}, "sites": [["Lu", "4c", 0.0071, 0.25, 0.1951], ["Rh", "4c", 0.1557, 0.25, 0.565], ["Ge", "4c", 0.2847, 0.25, 0.8911]], "relaxed_in": "r²SCAN", "starting_structure": "a measured one from the Crystallography Open Database"}, "ground_state": {"method": "r²SCAN", "program": "our DFT code", "energy_above_hull_meV_per_atom": 0, "magnetic_order": "none"}, "run_times": {"this_property": ["Our DFT code, r²SCAN single point with Bader charges (12 atoms, 432 k-points): 22 s on 16 vCPUs (AMD EPYC)."]}}